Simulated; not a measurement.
{"formula": "Fe2Sb3As", "space_group": "Pm", "property": "Mössbauer parameters", "of": {"nucleus": "121Sb"}, "method": {"name": "r²SCAN", "program": "dft", "known_error": "In our tests its isomer shifts missed 16 measured ones by 0.5 mm/s on average, and its quadrupole couplings missed 83 measured ones of various elements, three of them Sb's, by 10% in the median."}, "notes": ["The parameters are for atoms at rest. Velocities are for the γ ray of 37.13 keV. The coupling is eQVzz, for the ground level's tabulated quadrupole moment Q of −543 mb (Stone, IAEA, INDC(NDS)-0833, 2021). A site's number counts its element's sites in the structure's order.", "The hyperfine field rests on the calculated magnetic order, leaves out its orbital and dipolar parts, and isn't given as a value. At Sb in Pd₂MnSb it was 15% too large (Phys. Rev. C 13, OSTI 7362589).", "The isomer shift is against InSb, from the density at the nucleus by a straight line that is fitted to the measured shifts of 16 sites. In our tests that line put InSb itself at +0.47 mm/s, and not at zero. How well it ranks similar crystals hasn't been tested.", "Spin–orbit coupling is left out, which can move the gradients at and beside Sb. In our tests it moved some heavy elements' by next to nothing, and Bi's in Bi₂Se₃ by over half.", "The gradients are those of the magnetic state, whose order, uneven filling of the orbitals or slight distortion can give a site a gradient or an asymmetry that the structure's symmetry forbids.", "The remaining notes are on the crystal's structure and ground state.", "r²SCAN puts the magnetic metals Cr, Fe and Co too low in energy beside many of their compounds, so one that has been made can seem unstable, most of all where that element is among its competing phases.", "r²SCAN can give a metal moments that are too large, or that the real one lacks, and can choose the wrong order."], "values": {"sites": {"Sb1": {"isomer_shift_mm_per_s": -0.33, "quadrupole_coupling_mm_per_s": 9.21, "Vzz_1e21_V_per_m2": -21.0, "asymmetry": 0.06, "Vzz_axis": "at 44° to its shortest bond (to Fe)", "contact_hyperfine_field_T": null}, "Sb2": {"isomer_shift_mm_per_s": -0.34, "quadrupole_coupling_mm_per_s": 9.38, "Vzz_1e21_V_per_m2": -21.4, "asymmetry": 0.13, "Vzz_axis": "at 43° to its shortest bond (to Fe)", "contact_hyperfine_field_T": null}, "Sb3": {"isomer_shift_mm_per_s": -0.9, "quadrupole_coupling_mm_per_s": 10.39, "Vzz_1e21_V_per_m2": -23.7, "asymmetry": 0.12, "Vzz_axis": "at 12° to its shortest bond (to Fe)", "contact_hyperfine_field_T": null}}, "mean_isomer_shift_mm_per_s": -0.52}, "structure": {"cell": {"a": 5.554, "b": 3.364, "c": 6.381, "beta": 91.53}, "sites": [["Fe", "1a", 0, 0, 0], ["Fe", "1b", 0.4663, 0.5, 0.4783], ["Sb", "1a", 0.1716, 0, 0.6259], ["Sb", "1a", 0.7685, 0, 0.346], ["Sb", "1b", 0.662, 0.5, 0.8525], ["As", "1b", 0.2855, 0.5, 0.1342]], "relaxed_in": "r²SCAN", "starting_structure": "a calculated one from the Open Quantum Materials Database"}, "ground_state": {"method": "r²SCAN", "program": "dft", "energy_above_hull_meV_per_atom": 90, "magnetic_order": "ferrimagnetic"}, "notes_on_the_results": {"notes": ["At Sb1 the calculation gives a contact hyperfine field of −1.3 T, counted as positive along the crystal's net spin moment.", "At Sb2 the calculation gives a contact hyperfine field of +1.7 T, counted as positive along the crystal's net spin moment.", "At Sb3 the calculation gives a contact hyperfine field of +9.2 T, counted as positive along the crystal's net spin moment.", "By Löwdin's projections, Sb1's valence shell holds 1.70 s and 3.38 p electrons, of which the p orbital along the axis of Vzz holds 1.27 electrons, and the two across it 1.06 each on average; Sb2's valence shell holds 1.70 s and 3.36 p electrons, of which the p orbital along the axis of Vzz holds 1.26 electrons, and the two across it 1.05 each on average; Sb3's valence shell holds 1.74 s and 3.31 p electrons, of which the p orbital along the axis of Vzz holds 1.25 electrons, and the two across it 1.03 each on average. These counts move charge from anions to cations, so they compare only between sites with like neighbours, and to about 0.03 electron. In our tests such counts followed large changes of a gradient, but not always those of about 10%. In a few test crystals an s electron was worth about −19 mm/s of shift, and a p electron +1."]}, "run_times": {"this_property": ["r²SCAN single point with electric field gradients, 2 runs (6 atoms, spin-polarised): 2.6 min (1,456 k-points) and 4.3 min (3,366 k-points) on 16 vCPUs (AMD EPYC).", "r²SCAN single point (6 atoms, 720 k-points, spin-polarised): 70 s on 16 vCPUs (AMD EPYC).", "Together these used 2.2 vCPU-hours."]}}